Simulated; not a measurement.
{"formula": "RuSi", "space_group": "P2_13", "property": "point defect", "of": {"defect": "Al on Si's site"}, "method": {"name": "HSE06 supercell at one k-point, with the atoms relaxed from where r²SCAN left them after a search in PBEsol, and corrected for its size, with r²SCAN's changes of energy in a larger supercell of 160 atoms", "program": "VASP 6.6.1, with our DFT code for the band gap and the permittivities, our DFT code for the step to the valence-band top and the gap's change on relaxing, and pydefect 0.10.1 for the correction", "known_error": "Only two deep acceptors' levels were checked, which were 0.06 and 0.13 eV deeper than measured; those tests had no larger supercell and no relaxation in the hybrid. Any check of this hybrid's levels against measurement, here or in the notes, used r²SCAN's step from the supercell's highest filled level to the valence-band top. None was repeated with the hybrid's own step, which is used here. That step is calculated in our DFT code, and is taken to be the same in VASP."}, "notes": ["This method can miss carriers that trap themselves on low-spin Co in its oxides, so it may miss one on Ru here, and a shallow level may in truth be deep.", "Only the nearest neighbours are listed, so longer bonds may be left out.", "A shallow level's depth isn't the hybrid's own, since the model takes its mass and permittivity from the study in r²SCAN.", "The remaining notes are on the crystal's structure and ground state.", "In an intermetallic compound, boride, carbide or silicide of a transition metal, the gap in r²SCAN can be too wide as well as too narrow."], "caution": "Some of these results are doubtful; see the notes after them.", "values": {"host_band_gap_eV": 0.74, "stable_charges": [0, -1], "transition_levels": [{"charges": "0/-1", "above_valence_band_eV": 0.01, "below_conduction_band_eV": 0.73, "kind": "shallow acceptor"}]}, "structure": {"cell": {"a": 4.705}, "sites": [["Ru", "4a", 0.1207, 0.1207, 0.1207], ["Si", "4a", 0.4125, 0.4125, 0.4125]], "relaxed_in": "r²SCAN", "starting_structure": "a calculated one from the Materials Project"}, "ground_state": {"method": "r²SCAN", "program": "our DFT code", "energy_above_hull_meV_per_atom": 0, "magnetic_order": "none"}, "notes_on_the_results": {"notes": ["Charges from +1 to −1 were calculated, in a supercell of 72 atoms whose images lie 10.5 Å apart. There, at one mean-value k-point, away from Γ, VASP relaxed nine defect structures with PBEsol, and then, with r²SCAN, the best at each charge that the defect held. A relaxation stops, often at its first step in the second functional, once it is predicted to gain under 4 meV more in the first or 8 meV in the second, and that gain is counted. One that runs out of steps may have up to 50 meV left. The size correction (after Kumagai and Oba) uses a static permittivity of 46, from our DFT code's perturbation theory with r²SCAN. That functional gives this crystal a direct gap of only 0.40 eV, so the permittivity is a rough one, from a coarse k-mesh that avoids the points of high symmetry.", "VASP then relaxed the perfect cell and two of the defect's structures in HSE06, on the same lattice. The perfect cell's atoms moved by up to 0.02 Å, which gained 0.06 eV, and the defect's structures were given the same moves beforehand. The valence-band top is the perfect cell's highest level, moved by HSE06's own step from its k-point to the true top, and the gap of 0.7 eV is HSE06's by our DFT code. The step from the perfect cell's highest filled level to the valence-band top is 0.15 eV, by two HSE06 runs in our DFT code: the relaxed perfect supercell at its one k-point, and the crystal's own cell on a k-mesh, with its atoms given that part of the supercell's moves which keeps the crystal's symmetry. Having only one k-point shifts that level, usually downwards through the exact exchange, and counting the step from it cancels that error.", "With r²SCAN, VASP also relaxed the states that are stable or nearly so in a larger supercell, of 160 atoms whose images lie 14.1 Å apart, and corrected them likewise. That changed their energies by 0.00 eV at −1. HSE06 wasn't run in that cell, and its energies at those charges are given the same changes.", "As the Fermi level rises through the gap, the defect's charge goes from 0 to −1. (0/−1) is shallow: no deeper state of its hole was found, and a hydrogen-like model with a calculated band mass of 1.5 free-electron masses binds it by roughly 0.01 eV. No positive state was found to be stable in the gap.", "Counting from the valence-band top, the study from r²SCAN's energies, in the same gap, has (0/−1) shallow, about 0.01 eV from the valence-band top by a hydrogen-like model.", "At a charge of −1, it has 7 Ru at 2.43 to 2.71 Å and 6 Si at 2.89 Å, where Si had 7 Ru at 2.37 to 2.71 Å and 6 Si at 2.93 Å.", "In HSE06 some of the charge is in a band at a charge of 0, so that state is left out.", "The defect's own relaxation in HSE06 gained 0.00 eV at −1.", "These further numbers aren't settled. A state at a charge of 0 isn't counted, since some of the charge is in a band. If it is counted, then by HSE06's own states, at 0 and −1, (0/−1) lies 0.06 eV above the valence-band top. The energy of so spread a hole depends on the cell. At its one k-point, the perfect crystal's highest filled level lies 0.15 eV below the valence-band top, and the hole gains up to 0.14 eV by exchange with itself."]}, "run_times": {"this_property": ["Our DFT code, r²SCAN single point (8 atoms, 5×5×5 k-mesh): 2 s on 4 vCPUs (AMD EPYC).", "Our DFT code, HSE06 single point with band energies, 3 runs (8 atoms, 128 k-points): from 31 s (bands at 3 k-points) to 77 s (bands at 10 k-points) on 16 vCPUs (AMD EPYC), summing to 3.0 min.", "Our DFT code, r²SCAN single point with band energies (8 atoms, 250 k-points, bands at 4 k-points): 3 s on 4 vCPUs (AMD EPYC).", "Our DFT code, r²SCAN DFPT permittivity and Born charges with their ground state (8 atoms, 5×5×5 k-mesh): 69 s on 4 vCPUs (AMD EPYC).", "Our DFT code, r²SCAN DFPT Γ-point phonons with their ground state (8 atoms, 5×5×5 k-mesh): 4.8 min on 4 vCPUs (AMD EPYC).", "pydefect, finite-size charge corrections, 10 runs: 2 to 3 s each on 4 vCPUs (AMD EPYC), summing to 21 s.", "Our DFT code, HSE06 single point of the perfect supercell for the step to the valence-band top (72 atoms, 1 k-point): 34 s on 16 vCPUs (Intel Xeon).", "Our DFT code, HSE06 single point with band edges, on the relaxed atoms, for the step to the valence-band top (8 atoms, 216 k-points): 15 s on 16 vCPUs (Intel Xeon).", "Our DFT code, HSE06 single point with band edges for the step to the valence-band top (8 atoms, 216 k-points): 58 s on 16 vCPUs (Intel Xeon).", "Its runs, timed or not, include those on the perfect crystal, and the semilocal search for the defect's structures."]}}